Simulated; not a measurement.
{"formula": "SbAsSe3", "space_group": "Pnma", "property": "lattice thermal conductivity", "of": {"temperature_K": 600}, "method": {"name": "the phonons' Boltzmann equation with three-phonon, four-phonon and isotope scattering, and wave-like tunnelling between branches, on forces from r²SCAN+rVV10", "program": "The DFT code, phono3py 4.13 and FourPhonon 1.3, with our own scripts for the force constants", "known_error": "In our tests near 300 K, some in PBEsol, crystals that were too anharmonic for this method or had imaginary modes came out at 0.3 to 4 times the measured value."}, "notes": ["Sb and As are ordered here on sites with like surroundings, over which a real sample may mix them at random. The conductivity is the ordered model's. Scattering by disorder is left out, so the disordered alloy's may be several times lower, above all where it mixes unlike masses.", "An element's sites are numbered in the order in which the structure lists them.", "Wavevectors q are in the reciprocal axes of the conventional cell.", "The values leave out spin–orbit coupling.", "The remaining notes are on the crystal's structure and ground state.", "Without spin–orbit coupling, a narrow gap in r²SCAN+rVV10 of a compound of Sb, Te, Hg or Tl can be too wide as well as too narrow."], "caution": "Some of these results are doubtful; see the notes after them.", "values": {"conductivity_W_per_m_K": null}, "structure": {"cell": {"a": 9.62, "b": 3.872, "c": 13.866}, "sites": [["Sb", "4c", 0.0293, 0.25, 0.1361], ["As", "4c", 0.1468, 0.25, 0.555], ["Se", "4c", 0.1656, 0.25, 0.9725], ["Se", "4c", 0.2991, 0.25, 0.7099], ["Se", "4c", 0.5023, 0.25, 0.1199]], "relaxed_in": "r²SCAN+rVV10", "starting_structure": "a calculated one from the Alexandria database"}, "ground_state": {"method": "r²SCAN+rVV10", "program": "dft", "energy_above_hull_meV_per_atom": 14, "magnetic_order": "none"}, "notes_on_the_results": {"notes": ["The conductivity isn't settled, since at 600 K the calculated widths of its phonons are on average 23.5% of their frequencies, counting none as over 100%, and we trust this perturbation theory only up to 8%. The fitted force constants give no imaginary phonon.", "Much of the heat would pass by tunnelling between modes, which this method overestimates in a crystal of weakly bound layers, chains or molecules. The solution itself came to 0.61 W/(m K), as a mean over directions. That and the figures below may be far off, and count as no values. In our tests, crystals that were too anharmonic mostly came out at 0.4 to 0.9 times their measured conductivities, but CuI at 4 times. The force constants were fitted to the forces in 70 randomly displaced supercells, with Born charges found by perturbation theory with r²SCAN.", "By direction, the solution came to 0.59 W/(m K) along a, 0.89 along b and 0.33 along c. The lowest isn't settled, since much of it is tunnelling between modes, which this method overestimates across weakly bound layers or chains.", "The heat capacity is 1.59 MJ/(m³ K). In displacements as large as classical thermal motion's, the cubic forces are 25% of the harmonic ones. The strongest bonds set that figure, which says little of a loosely held atom. Over all the modes, most of which carry little heat, the phonons' widths are on average 23.5% of their frequencies. Four-phonon collisions make 24% of the scattering of those that carry the heat.", "Half of the heat is carried by phonons below 24 cm⁻¹, and nine tenths below 111, in a spectrum that reaches 237. Half is carried by free paths of over 7.2 nm, in modes that hold 0.51% of the heat capacity. Half is carried by phonons that are faster than 1.6 km/s, and half by those that live longer than 4.1 ps. These medians follow whichever modes still carry the heat, so more scattering can raise them.", "By frequency, in steps of 20 cm⁻¹ from zero, the shares of the heat are 37, 33, 9, 5, 4, 4, 2 and 1%, with 5% above 160. By branch, counted from the lowest at each wavevector, the first 6 carry 19, 22, 11, 10, 7 and 3%, and the other 54 together 27%.", "These are the 8 modes with the largest shares of the heat on this mesh of 375 wavevectors, each with its number of equivalent wavevectors, its frequency, speed and lifetime, and their joint share: branch 4 at q = (0, 1/15, 1/5), ×4, 24 cm⁻¹, 3.3 km/s, 6.4 ps, 3.6%; branch 3 at q = (0, 1/15, 0), ×2, 22 cm⁻¹, 3.7 km/s, 7.4 ps, 3.3%; branch 2 at q = (0, 1/15, 1/5), ×4, 15 cm⁻¹, 2.2 km/s, 12 ps, 3.2%; branch 2 at q = (0, 1/15, 0), ×2, 14 cm⁻¹, 2.4 km/s, 16 ps, 3.0%; branch 2 at q = (1/5, 0, 1/5), ×4, 18 cm⁻¹, 2.0 km/s, 11 ps, 2.9%; branch 2 at q = (1/5, 0, 0), ×2, 16 cm⁻¹, 2.2 km/s, 12 ps, 2.5%; branch 2 at q = (0, 0, 1/5), ×2, 7 cm⁻¹, 1.5 km/s, 44 ps, 2.5%; branch 2 at q = (1/5, 1/15, 1/5), ×8, 18 cm⁻¹, 1.6 km/s, 7.7 ps, 2.2%. The modes nearest Γ also stand for the longer waves that the mesh misses, so their shares, and those of the lowest frequencies, depend on the mesh. The four-phonon rates are sampled at random, so the lifetime and share of a mode that is scattered mostly that way can be far off.", "It would be 16% higher without four-phonon scattering, the same with one isotope of each element, and the same by relaxation times, which treat every collision as resisting the flow. Tunnelling between modes gives 61% of it, or 0.37 W/(m K), which is left out of the shares of the heat above. Our own correction for the longest sound waves, which phono3py's mesh samples poorly, gives 6% of the conductivity. In grains of 100 nm, whose walls scatter every phonon, it is 0.58 W/(m K), or 95% as much. That includes 0.37 W/(m K) of tunnelling, which was calculated again with the walls' scattering added to the modes' widths. Of the heat in those grains, tunnelling aside, half is carried below 27 cm⁻¹ and nine tenths below 117, and the lowest three branches carry 48%. Tunnelling isn't calculated again for the mean values without four-phonon scattering and with one isotope of each element, but is held at 0.37 W/(m K).", "By the fitted force constants, the lowest optical mode at Γ is 21 cm⁻¹, moving the atoms mostly along a, with 46% of its kinetic energy on Se (16% on Se2 and 15% on Se3), 33% on Sb and 21% on As; and the lowest mode of the waves that double the cell, at q = (0, 0, 1/2), is 15 cm⁻¹, moving the atoms mostly along a, with 49% of its kinetic energy on Se (17% on Se2 and 17% on Se3), 31% on Sb and 20% on As. Under 40 cm⁻¹ the fit can be off by tens of cm⁻¹, and can hide a weak instability. A mode can be low because its atoms are heavy, so these shares needn't show which atom is held most loosely.", "At 600 K its phonons are strongly damped. Heat then also shifts their frequencies, which is left out, and can change the value by a third or more.", "A separate calculation of its harmonic spectrum, by frozen waves, found no imaginary mode at its own wavevectors."]}, "run_times": {"this_property": ["Drawing of randomly displaced supercells: 2 s on 4 vCPUs (Intel Xeon).", "r²SCAN+rVV10 single point, 62 runs: from 39 s (60 atoms, 5 k-points) to 8.8 min (100 atoms, 4 k-points) on 4 vCPUs, summing to 2.2 h.", "r²SCAN+rVV10 single point, 6 runs: from 24 s (60 atoms, 2×2×2 k-mesh) to 67 s (100 atoms, 12 k-points) on 16 vCPUs, summing to 4.2 min.", "r²SCAN+rVV10 single point, 6 runs: from 4 s (100 atoms, 4 k-points) to 4 s (100 atoms, 2×2×2 k-mesh) on one H100 GPU, summing to 25 s.", "r²SCAN DFPT permittivity and Born charges with their ground state (20 atoms, 72 k-points, further k-points of its own for the field's response): 28 min on 4 vCPUs (Intel Xeon Platinum 8259CL).", "phono3py and FourPhonon, phonon Boltzmann transport with three-phonon scattering and randomly sampled four-phonon processes, after a fit of force constants to given forces (20 atoms, 375 three-phonon q-points): 4.1 min on 16 vCPUs (Intel Xeon).", "Together these used 13 vCPU-hours and 25 s of an H100."]}}